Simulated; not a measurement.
{"fragment": "cyclo[C(CCH)CCHCHCH]", "formula": "C7H4", "face": "NiAl(110)", "about": "Part of a network of reactions for the thermal atomic layer deposition of NiAl on itself. The slab was cut from the crystal at rev-vdW-DF2's lattice (a = 2.881 Å), and is 6.2 Å thick, with its lowest 50% of atoms held and Al and Ni outermost. In rev-vdW-DF2 it had the lowest surface energy of 8 endings of 5 low-index faces that aren't polar, each in its smallest cell, at chemical potentials midway between those of the film's equilibria with its two neighbouring solids. In rev-vdW-DF2's tests of this slab with Cl, CO and an adatom, a finer k-mesh than the energies' moved an energy of adsorption by up to 0.02 eV (1.2%), a wider cell (where the site was the same) by 0.01 eV (1.1%), and more held layers by 0.04 eV (2.9%), where the percentages are of those energies' mean size.", "method": "Plane-wave PAW DFT. rev-vdW-DF2 made the structures and vibrations, from starts that learned potentials proposed, and r²SCAN+rVV10, optB88-vdW and RPBE are single points on those structures. optB88-vdW is close kin to rev-vdW-DF2, so their agreement shows little, and RPBE has no dispersion, so it binds large fragments too weakly. A star marks what is adsorbed. Each fragment is alone in its cell on a clean face, where a film that grows is crowded and rough. Energies are electronic, with no zero-point energy unless they say so. The slab is Al32Ni32, with its lowest 32 atoms held, in a cell of 0.94 nm² by 22.5 Å, with a dipole correction. Its k-mesh is 2×2 shifted for structures and 3×3 for energies, which are extrapolated from a Gaussian smearing of 0.2 eV. Each energy had a search for lower electronic states. rev-vdW-DF2's also tested for a magnet, and the other methods have spin only where it found one. Free molecules and solids were relaxed in rev-vdW-DF2 too, in cells and meshes of their own, and each method has one cutoff for them and the slab. Atoms count as bonded within 1.22 times the sum of their covalent radii plus 0.1 Å, and hollows of different stacking aren't told apart. Wavenumbers are with the slab held still, so by the reduced mass the stretch of a bond to one of its atoms is too low, by up to about half where that atom is much the lighter.", "search": "The learned potential PET-MAD relaxed 112 starts, which were made by docking it at random sites. It then tried 96 changes to the lowest. Another learned potential relaxed 144 more starts. DFT relaxed 5 of the proposed structures.", "known_errors": ["Against 9 binding energies of H, O and small molecules on Ru, Rh and Ir, derived from measurements, the mean absolute error was 0.33 eV (29% of the mean size) in rev-vdW-DF2, 0.49 (43%) in r²SCAN+rVV10, 0.33 (29%) in optB88-vdW and 0.29 (25%) in RPBE. In rev-vdW-DF2, all of them were too strong. RPBE's error is mostly that of NH₃ and two alkanes, which it binds too weakly or not at all. In rev-vdW-DF2, 7 differences between them of over 0.2 eV (0.61 on average) were 25% off, and 100% had the right sign. So rev-vdW-DF2 missed our pass mark (0.2 eV and 25%, with differences under 50% off and 85% right in sign). Trends between faces are barely tested. No measured case had a halogen, a precursor or a large ligand, or was on Mo or a compound.", "A random 75 early fragments were searched again, about three times as hard and from another seed. In rev-vdW-DF2 that found a state over 0.1 eV lower (3% of a mean formation energy) in 6 of them, by at most 0.8 eV. The larger ones among them had had about 50 to 65 starts on PET-MAD, where later ones have 112."], "first_starts_that_became_something_else_on_PET-MAD": {"cyclo[C(CCH)CCCHCH]* + H*": 1}, "formation_energy_eV": {"reaction": "7 CH4(g) → cyclo[C(CCH)CCHCHCH]* + 12 H2(g)", "rev-vdW-DF2": 9.06, "r²SCAN+rVV10": 9.96, "optB88-vdW": 9.05, "RPBE": 11.13, "range": "2.08 eV, 21% of their mean size (0.91 eV without RPBE)", "signs": "agree"}, "in_rev-vdW-DF2": {"bonded": "C to 1 Al and 2 Ni (×2); C to 1 Al; C to 2 Al and 1 Ni", "bonds_to_the_slab_Å": {"C1–Ni(s)": [2.08, 2.18], "C1–Al(s)": [2.08], "C3–Ni(s)": [1.95, 2.34], "C3–Al(s)": [2.09], "C4–Al(s)": [2.26], "C5–Al(s)": [2.01, 2.5], "C5–Ni(s)": [2.12]}, "own_bonds_Å": {"C1–C3": 1.38, "C3–C4": 1.43, "C4–C5": 1.49, "C5–C6": 1.43, "C6–C8": 1.43, "C4–C10": 1.43, "C8–C10": 1.39}, "bader_charge_e": -2.26, "bader_charges_e": {"C1": -0.69, "C3": -0.62, "C4": -0.17, "C5": -0.8, "C6": -0.08, "C8": -0.03, "C10": -0.04}, "work_function_eV": {"clean": 4.89, "with_it": 4.48}, "d_band_centre_of_the_bonded_atoms_when_clean_eV": -1.53, "largest_move_of_a_slab_atom_Å": 0.2, "wavenumbers_cm-1": "60 113 184 219 237 254 307 369 427 534 571 606 637 727 760 778 812 874 906 1022 1028 1046 1120 1147 1209 1290 1366 1426 1499 2949 3106 3119 3130", "poses_and_their_eV_above_it_on_the_structures_mesh": [["C to 1 Al and 2 Ni (×2); C to 1 Al; C to 2 Al and 1 Ni", 0.0], ["C to 2 Al and 1 Ni (×2); C to 1 Ni; C to 1 Al and 1 Ni; C to 1 Al", 0.12], ["C to 2 Al and 1 Ni; C to 1 Al and 2 Ni; C to 1 Ni; C to 2 Al; C to 1 Al", 0.17], ["C to 1 Al and 2 Ni (×3); C to 1 Al; C to 1 Ni", 0.41]], "structure_Å": "C1 0.00 0.00 1.39; H2 0.41 -0.28 2.38; C3 -0.83 1.09 1.28; C4 -1.66 2.01 2.00; C5 -1.71 3.42 1.51; C6 -2.61 4.07 2.40; H7 -2.74 5.15 2.48; C8 -3.12 3.13 3.34; H9 -3.83 3.35 4.13; C10 -2.55 1.88 3.10; H11 -2.73 0.96 3.65; Al(s) 1.27 -0.87 -0.01; Ni(s) 0.45 1.49 -0.12; Ni(s) -1.32 -0.79 -0.01; Al(s) -2.28 1.62 -0.14; Al(s) -0.38 3.93 0.09; Ni(s) -3.02 3.95 -0.06"}, "run_times": ["a search for a fragment's poses with the learned potential PET-MAD (75 atoms): 476 s on 16 vCPUs (Intel Xeon).", "relaxations with a learned potential, and not DFT (75 atoms): 17 s on one shared H100.", "rev-vdW-DF2 relaxation of a slab, 6 runs (64 to 75 atoms): 23 to 123 s each on 16 vCPUs (AMD EPYC).", "rev-vdW-DF2 single point on a slab, with a search for lower electronic states, 3 runs (64 to 75 atoms): 11 to 278 s each on 16 vCPUs (AMD EPYC).", "r²SCAN+rVV10 single point on a slab, with a search for lower electronic states, 2 runs (64 to 75 atoms): 66 to 71 s each on 16 vCPUs (AMD EPYC).", "optB88-vdW single point on a slab, with a search for lower electronic states, 2 runs (64 to 75 atoms): 18 to 29 s each on 16 vCPUs (AMD EPYC).", "RPBE single point on a slab, with a search for lower electronic states, 2 runs (64 to 75 atoms): 17 to 25 s each on 16 vCPUs (AMD EPYC).", "rev-vdW-DF2 force constants of an adsorbate by finite differences in the DFT code, 2 runs (75 atoms): 284 to 452 s each on 16 vCPUs (AMD EPYC)."]}